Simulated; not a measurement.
{"formula": "MnGa2O4", "space_group": "Fd-3m", "property": "surface energy and band edges", "of": {"face": "(3 1 1)", "terminations": ["2 O (out of 3 O), with O at 0.25 Å beneath it as cut", "O (out of 3 O), with Ga at 0.53 Å, 3 O at 1.08 Å and O at 1.35 Å beneath it as cut"]}, "method": {"name": "r²SCAN+U (U = 1.7 eV on Mn) on a slab", "program": "dft"}, "notes": ["The cut shares one plane's atoms unevenly between the two sides, and a face that ends in a whole plane can have very different values.", "The cut breaks 13.5 Ga–O (2.00 Å) and 5.1 Mn–O (2.04 Å) bonds per nm², for the two new faces together.", "The slab's two sides differ, so its energy and stress are their means, and any pair of numbers is in the order of the terminations.", "With a U, the d or f electrons at a face may have several states, and no other was sought.", "The slab is bare and stoichiometric. A learned potential (PET-OMat) chose its cut.", "The remaining notes are on the crystal's structure and ground state.", "In our tests on oxides of divalent Mn or Ni, the gap in r²SCAN with a U was mostly too narrow, by up to 1.8 eV.", "r²SCAN+U can choose the wrong magnetic order, or give one to a crystal that really has none."], "caution": "Some of these results are doubtful; see the notes after them.", "structure": {"origin_choice": 2, "cell": {"a": 8.454}, "sites": [["Mn", "8a", 0.125, 0.125, 0.125], ["Ga", "16d", 0.5, 0.5, 0.5], ["O", "32e", 0.2642, 0.2642, 0.2642]], "relaxed_in": "r²SCAN+U (U = 1.7 eV on Mn)", "starting_structure": "a calculated one from the Open Quantum Materials Database", "slab": {"atoms": 98, "thickness_A": 17.8, "surface_cell": {"a": 5.98, "b": 10.35, "gamma": 106.8}}}, "values": {"mean_surface_energy_J_per_m2": null, "ionisation_energy_eV": null, "electron_affinity_eV": null}, "ground_state": {"method": "r²SCAN+U", "program": "dft", "energy_above_hull_meV_per_atom": 0, "magnetic_order": "antiferromagnetic"}, "notes_on_the_results": {"notes": ["As cut, the slab has an electric field inside, from a polar cut or from charge that passes between its sides, and it wasn't relaxed. Another termination of this face needn't have one. Such a field tilts a slab's levels, and makes its energy depend on its thickness. So its figures are unreliable, and none is given as a value."], "on_the_method": {"known_error": "None applies, since it gives no value."}}, "run_times": {"this_property": ["The learned potential PET-OMat, first guess at the structure, which DFT may not use (14 atoms): 10 s on 4 vCPUs (AMD EPYC).", "The learned potential PET-OMat, screening and relaxations of candidate slabs, 4 runs (at most 96 atoms): from 69 s (1 face) to 5.7 min (7 faces) on 16 vCPUs, summing to 11 min.", "r²SCAN+U relaxation in a fixed cell, 6 runs (spin-polarised, cell with vacuum): from 44 s (56 atoms, 6 k-points, 5 steps) to 7.9 min (140 atoms, 12 k-points, 6 steps) on 16 vCPUs (AMD EPYC), summing to 18 min.", "r²SCAN+U single point, 21 runs (spin-polarised): from 27 s (56 atoms, 6 k-points, cell with vacuum) to 26 min (84 atoms, 70 k-points, cell with vacuum) on 16 vCPUs (AMD EPYC), summing to 91 min.", "r²SCAN+U single point, 5 runs (spin-polarised): from 22 s (14 atoms, 80 k-points) to 58 s (14 atoms, 240 k-points) on 4 vCPUs (AMD EPYC), summing to 2.8 min.", "r²SCAN+U single point with band energies, 3 runs (spin-polarised, cell with vacuum): from 3.9 min (84 atoms, 20 k-points, bands at 22 k-points) to 11 min (140 atoms, 15 k-points, bands at 18 k-points) on 16 vCPUs (AMD EPYC), summing to 21 min.", "r²SCAN+U single point with band energies (14 atoms, 4×4×4 k-mesh, bands at 1 k-point, spin-polarised): 11 s on 4 vCPUs (AMD EPYC).", "HSE06 single point with band energies (14 atoms, 4×4×4 k-mesh, bands at 1 k-point, spin-polarised): 34 s on 16 vCPUs (AMD EPYC).", "HSE06 single point, 3 runs (spin-polarised, cell with vacuum): from 3.4 min (56 atoms, 6 k-points) to 12 min (84 atoms, 6 k-points) on 16 vCPUs (AMD EPYC), summing to 19 min.", "Together these used 43 vCPU-hours.", "These runs were for 7 cuts of its faces together."]}}